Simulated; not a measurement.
{"formula": "SbO(AsO4)", "space_group": "P2_12_12_1", "property": "point defect", "of": {"defect": "Fe on Sb's site"}, "method": {"name": "HSE06 supercell at one k-point, with the atoms held where r²SCAN left them after a search in PBEsol, and corrected for its size", "program": "VASP 6.6.1, with our DFT code for the band gap and the permittivities, and pydefect 0.10.1 for the correction", "known_error": "Twelve levels of V to Ni in five semiconductors, none an oxide or halide, lay 0.2 eV too near the valence band on average and up to 0.75."}, "notes": ["Charges from +3 to −3 were calculated, in a supercell of 56 atoms whose images lie 9.8 Å apart. There, at one mean-value k-point, away from Γ, VASP relaxed 32 defect structures with PBEsol, and then, with r²SCAN, the best at each charge that the defect held. A relaxation stops, often at its first step in the second functional, once it is predicted to gain under 4 meV more in the first or 8 meV in the second, and that gain is counted. One that runs out of steps may have up to 50 meV left. The size correction (after Kumagai and Oba) uses a static permittivity of 6.5 to 8.4 by axis.", "VASP then ran HSE06 on six of the defect's structures and on the perfect cell, with the atoms held. Those are the states that were stable in r²SCAN or might become so, with any other spin that lay lowest in PBEsol but that neither of the two could hold, and the hybrid hasn't tested any other charge. The valence-band top is the perfect cell's highest level, moved by r²SCAN's step from its k-point to the true top, and the gap of 4.0 eV is HSE06's by our DFT code. These values leave out spin–orbit coupling, which hardly changes the ground state's gap.", "Where Fe has a partly filled d or f shell, its levels are less sure, since its structures and spins come from semilocal functionals, and a hybrid too can misplace such a shell.", "Only the nearest neighbours are listed, so longer bonds may be left out.", "The remaining notes are on the crystal's structure and ground state.", "The gap in r²SCAN is typically 20 to 30% too narrow, by our tests."], "caution": "Some of these results are doubtful; see the notes after them.", "structure": {"cell": {"a": 4.923, "b": 8.789, "c": 9.215}, "sites": [["Sb", "4a", 0.1171, 0.152, 0.3972], ["As", "4a", 0.1069, 0.5291, 0.7879], ["O", "4a", 0.0503, 0.5011, 0.9675], ["O", "4a", 0.0797, 0.8243, 0.0283], ["O", "4a", 0.1778, 0.6123, 0.2454], ["O", "4a", 0.1869, 0.0201, 0.8061], ["O", "4a", 0.2226, 0.706, 0.7494]], "relaxed_in": "r²SCAN", "starting_structure": "a calculated one from the Materials Project"}, "values": {"host_band_gap_eV": 3.97, "stable_charges": [1, 0, -1, -2], "transition_levels": [{"charges": "+1/0", "above_valence_band_eV": 0.41, "below_conduction_band_eV": 3.56}, {"charges": "0/-1", "above_valence_band_eV": 1.56, "below_conduction_band_eV": 2.4}, {"charges": "-1/-2", "above_valence_band_eV": 2.47, "below_conduction_band_eV": 1.5}]}, "ground_state": {"method": "r²SCAN", "program": "our DFT code", "energy_above_hull_meV_per_atom": 0, "magnetic_order": "none"}, "notes_on_the_results": {"notes": ["As the Fermi level rises through the gap, the defect's charge goes from +1 to 0, then −1, then −2. (+1/0) lies 0.41 eV above the valence-band top and 3.56 eV below the conduction-band bottom. (0/−1) lies 1.56 eV above the valence-band top and 2.40 eV below the conduction-band bottom. (−1/−2) lies 2.47 eV above the valence-band top and 1.50 eV below the conduction-band bottom.", "Counting from the valence-band top, the study from r²SCAN's energies, in the same gap, has (+1/0) at 0.86 eV; (0/−1) at 2.35 eV; (−1/−2) at 3.19 eV.", "At a charge of −2, with five unpaired electrons and 88% of the atoms' spin on one Fe, it has 6 O at 1.90 to 2.03 Å, where Sb had 6 O at 1.92 to 2.01 Å. At a charge of −1, with four unpaired electrons and 91% of the atoms' spin on one Fe, it has 6 O at 1.78 to 2.04 Å, where Sb had 6 O at 1.92 to 2.01 Å. At a charge of 0, with three unpaired electrons and 90% of the atoms' spin on one Fe, it has 6 O at 1.75 to 1.94 Å, where Sb had 6 O at 1.92 to 2.01 Å. At a charge of +1, with four unpaired electrons and 68% of the atoms' spin on one Fe, it has 6 O at 1.75 to 1.91 Å, where Sb had 6 O at 1.92 to 2.01 Å.", "In HSE06 some of the charge is in a band at a charge of −3, so that state is left out.", "At a charge of +1, HSE06 leaves a force of 2.0 eV/Å, net of any in the perfect cell, on an atom, so that state might gain up to some tenths of an eV by relaxing.", "These further numbers aren't settled. A state at a charge of +3 isn't counted, since a carrier is held only weakly or loosely, and a distortion that wasn't calculated might trap it. If it is counted, then by HSE06's own states, at +3, +1, 0, −1, −2 and −3, the uncounted state at a charge of +3 misses being stable by 0.25 eV.", "In r²SCAN another spin lay about as low at a charge of −1. The hybrid may not have been run with that spin, so such a charge may be more stable than it seems here.", "In the study in r²SCAN, the last hole at a charge of +1 is bound hardly more deeply, if at all, than one that traps itself in the perfect crystal, which gains 0.86 eV with its self-interaction avoided. So it may belong or pass to the host, and that charge may not be stable. HSE06 often makes so wide a gap too narrow, by a few tenths of an eV or, in the widest, by over 2 eV, so levels may lie further from one edge or both than is given, and one just inside the true gap may be missed.", "The remaining notes are on the crystal's structure and ground state.", "Only estimates put some other structures of this formula higher, so one may still be lower. They rest partly on a stored DFT result in our DFT code's r²SCAN+rVV10, shifted by a fit to the scale of our DFT code's r²SCAN, and partly on a structure that a learned potential relaxed, and DFT didn't."]}, "run_times": {"this_property": ["Our DFT code, r²SCAN single point (28 atoms, 24 k-points): 16 s on 4 vCPUs (AMD EPYC).", "Our DFT code, HSE06 single point with band energies (28 atoms, 45 k-points, bands at 1 k-point): 3.5 min on 16 vCPUs (AMD EPYC).", "Our DFT code, r²SCAN single point with band energies (28 atoms, 54 k-points, bands at 4 k-points): 37 s on 4 vCPUs (AMD EPYC).", "Our DFT code, r²SCAN DFPT Γ-point phonons, permittivity and Born charges with their ground state (28 atoms, 54 k-points, further k-points of its own for the field's response): 2.5 min on 16 vCPUs (AMD EPYC).", "pydefect, finite-size charge corrections, 44 runs: 2 to 4 s each on 4 vCPUs (AMD EPYC), summing to 2.0 min.", "Its runs, timed or not, include those on the perfect crystal, and the semilocal search for the defect's structures."]}}